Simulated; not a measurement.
{"formula": "FeSe", "space_group": "P4/nmm", "property": "sound speeds, the Debye temperature, and rough estimates of the thermal conductivity", "method": {"name": "Christoffel's equation for sound, starting from the crystal as relaxed in vdW-DF3-opt2", "program": "VASP 6.6.1", "run_in": "vdW-DF3-opt2", "by_quantity": ["Debye temperature, longitudinal speed of sound, transverse speed of sound: vdW-DF3-opt2, from the elastic constants"], "in_general": "The elastic constants, from strained cells in the ground state's own method, give the speeds and the Debye temperature. Cahill's model gives the conductivity of a glass, and Slack's formula a rough one for the crystal, with no scattering calculated and the anharmonicity guessed from Poisson's ratio. In our test on 51 measured crystals, with r²SCAN's elastic constants, Slack's was typically off by a factor of 2.6, either way. The ground state's own program gives the stresses. Our own scripts fit the elastic constants to them, and apply the published formulas.", "caveats": ["The ground state's runs didn't search the filling of the open d or f shell, so a state of lower energy, perhaps with a gap, may have been missed."]}, "structure": {"origin_choice": 2, "cell": {"a": 3.659, "c": 5.566}, "sites": [["Fe", "2a", 0.75, 0.25, 0], ["Se", "2c", 0.25, 0.25, 0.2639]], "relaxed_in": "vdW-DF3-opt2", "starting_structure": "a measured one from the Crystallography Open Database"}, "values": {"longitudinal_sound_speed_of_a_polycrystal_in_km/s": 3.37, "shear_sound_speed_of_a_polycrystal_in_km/s": 2.02, "Debye_mean_of_the_sound_speeds_in_km/s": 2.09, "highest_sound_speed_in_any_direction_in_km/s": 4.56, "lowest_sound_speed_in_any_direction_in_km/s": 1.52, "acoustic_impedance_of_a_polycrystal_in_MRayl": 20.3, "Debye_temperature_from_the_elastic_constants_in_K": 235, "least_lattice_thermal_conductivity_at_300_K_by_Cahill's_model_in_W/(m_K)": 0.56, "lattice_thermal_conductivity_at_300_K_by_Slack's_formula_in_W/(m_K)": null}, "notes_on_the_results": {"notes": ["Sound, from the elastic constants by VASP's vdW-DF3-opt2: in a polycrystal 3.37 km/s lengthwise and 2.02 in shear, from a bulk modulus of 35.5 GPa, a shear modulus of 24.6 GPa and a density of 6.01 g/cm³. Its acoustic impedance is 20.3 MRayl.", "The three waves' speeds in km/s are 4.08, 3.12 and 1.52 along a; 2.48, 1.52 and 1.52 along c. Over all directions they range from 1.52 to 4.56.", "Debye temperature: 235 K, from a mean speed of 2.09 km/s, which is over the single crystal's directions and weights the slowest waves most.", "Cahill's model gives 0.56 W/(m K) at 300 K for the conductivity that its lattice would have as a glass, which is roughly the least that it could have.", "In vdW-DF3-opt2 it is a metal, whose electrons carry and scatter heat, so Slack's estimate is left out."]}, "run_times": {"this_calculation": ["The learned potential PET-OMat, finite-difference Hessian to precondition DFT's relaxation, 7 runs (16 atoms): 14 to 15 s each on 4 vCPUs (AMD EPYC), summing to 1.7 min.", "VASP, vdW-DF3-opt2 relaxation in a fixed cell for the elastic constants, 7 runs (16 atoms, 726 k-points, spin-polarised): from 51 min (3 steps) to 5.1 h (10 steps) on 32 vCPUs, summing to 16 h.", "Together these used 515 vCPU-hours."]}}